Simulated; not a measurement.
{"formula": "ScMgRuPt", "space_group": "F-43m", "property": "Bader charges", "method": {"name": "r²SCAN, with Bader's analysis of the density", "program": "our DFT code", "known_error": "In our tests on over 100 crystals, our DFT code's and VASP's mean charges of an element differed by 0.01 e in the median, and by about 0.3 e at most, in perchlorates, where our DFT code's match a calculation with all the electrons."}, "notes": ["A Bader charge is not an oxidation state: in a salt it's usually smaller, and in an alloy it also counts how the atoms share the space.", "Our own script averages the atoms' charges, and gives any maximum of the density on a bond between two like atoms of a non-metal or metalloid to those atoms.", "Electrons between the atoms, as in an electride, count as an atom's unless the density has a maximum there.", "The values leave out spin–orbit coupling."], "structure": {"cell": {"a": 6.339}, "sites": [["Sc", "4a", 0, 0, 0], ["Mg", "4b", 0.5, 0.5, 0.5], ["Ru", "4c", 0.25, 0.25, 0.25], ["Pt", "4d", 0.75, 0.75, 0.75]], "relaxed_in": "r²SCAN", "starting_structure": "a calculated one from the Alexandria database"}, "values": {"mean_charges_e": {"Sc": 1.59, "Mg": 1.6, "Ru": -1.22, "Pt": -1.96}, "mean_basin_volumes_Å3": {"Sc": 9.6, "Mg": 5.1, "Ru": 22.6, "Pt": 26.3}}, "ground_state": {"method": "r²SCAN", "program": "our DFT code", "energy_above_hull_meV_per_atom": 70, "magnetic_order": "none"}, "run_times": {"this_property": ["Our DFT code, r²SCAN single point with Bader charges (4 atoms, 15×15×15 k-mesh): 12 s on 4 vCPUs (AMD EPYC)."]}}